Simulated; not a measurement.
{"formula": "Cr2XeF10", "space_group": "P-1", "property": "magnetic ground state among collinear orders", "method": {"name": "r²SCAN+U+rVV10 (U = 1 eV on Cr)", "program": "dft", "known_error": "On oxides and halides with a U in our tests, it told rightly whether a magnet has a net moment or is an antiferromagnet in 158 of 184, missed measured ordered moments by 0.3 μB on average, and gave an order to 10 of 11 that really have none. Its competing phases and elements may have used any of our builds. Put on one zero, their energies agreed within 0.13 meV per atom in nine of ten, but about one magnetic run in fifty ended in another state."}, "notes": ["The moments are spins alone, and a site's is that within a sphere whose radius is about 0.4 of its atom's shortest bond.", "A label such as Cr1 counts that element's sites, in the structure's order.", "The values with spin–orbit coupling rest on a further run, with no atom moved and the spins started along c. All the others leave it out.", "In our tests on five chlorides and bromides, the gap in r²SCAN with a U was up to 1.5 eV too narrow. We have tested no fluoride, whose gap may be several eV too narrow."], "caution": "Some of these results are doubtful; see the notes after them.", "structure": {"cell": {"a": 8.356, "b": 9.118, "c": 10.274, "alpha": 77.2, "beta": 81.11, "gamma": 87.84}, "sites": [["Cr", "2i", 0.0856, 0.3406, 0.2085], ["Cr", "2i", 0.1039, 0.7443, 0.0608], ["Cr", "2i", 0.2143, 0.2522, 0.5241], ["Cr", "2i", 0.2899, 0.0802, 0.8749], ["Xe", "2i", 0.2999, 0.8784, 0.4301], ["Xe", "2i", 0.4223, 0.4843, 0.7745], ["F", "2i", 0.0554, 0.6496, 0.926], ["F", "2i", 0.0611, 0.5635, 0.1845], ["F", "2i", 0.0674, 0.1275, 0.5109], ["F", "2i", 0.0895, 0.654, 0.6744], ["F", "2i", 0.0946, 0.3886, 0.5781], ["F", "2i", 0.1066, 0.1494, 0.2291], ["F", "2i", 0.1036, 0.8394, 0.1871], ["F", "2i", 0.1306, 0.2233, 0.9204], ["F", "2i", 0.1291, 0.9287, 0.9263], ["F", "2i", 0.2213, 0.3493, 0.3395], ["F", "2i", 0.2154, 0.1389, 0.7056], ["F", "2i", 0.2541, 0.3927, 0.0827], ["F", "2i", 0.262, 0.6787, 0.4023], ["F", "2i", 0.3068, 0.7059, 0.0277], ["F", "2i", 0.3375, 0.0457, 0.0348], ["F", "2i", 0.3617, 0.0925, 0.4596], ["F", "2i", 0.405, 0.3306, 0.5222], ["F", "2i", 0.4259, 0.9627, 0.806], ["F", "2i", 0.4099, 0.7003, 0.7382], ["F", "2i", 0.4452, 0.2393, 0.8161]], "relaxed_in": "r²SCAN+U+rVV10 (U = 1 eV on Cr)", "starting_structure": "a calculated one from the Materials Project"}, "values": {"magnetic_order": "ferrimagnetic", "kind_of_order_is_decided_in_this_method": false, "net_moment_μB_per_formula_unit": 2.0, "magnetisation_T": 0.12, "site_moments_μB": {"Cr1": -1.55, "Cr2": 1.56, "Cr3": 1.54, "Cr4": 1.57, "F2": 0.03, "F9": 0.03}, "with_spin_orbit": {"sizes_of_spin_moments_μB": {"Cr": 1.56}, "net_spin_moment_μB_per_formula_unit": 2.0}, "without_it_on_the_same_k_points": {"sizes_of_spin_moments_μB": {"Cr": 1.56}, "net_spin_moment_μB_per_formula_unit": 2.0}, "list_of_orders": [{"order": "spins opposed in all of the Cr1–Cr3 pairs at 3.49 Å, none of the Cr2–Cr4 pairs at 3.51 Å, none of the Cr1–Cr2 pairs at 3.63 Å, none of the Cr2–Cr4 pairs at 3.64 Å, all of the Cr1–Cr2 pairs at 3.66 Å and none of the Cr4–Cr4 pairs at 4.67 Å", "energy_meV_per_magnetic_atom": -1.8}, {"order": "spins opposed in all of the Cr1–Cr3 pairs at 3.49 Å, none of the Cr2–Cr4 pairs at 3.51 Å, none of the Cr1–Cr2 pairs at 3.63 Å, none of the Cr2–Cr4 pairs at 3.64 Å, all of the Cr1–Cr2 pairs at 3.66 Å and all of the Cr4–Cr4 pairs at 4.67 Å", "energy_meV_per_magnetic_atom": -1.7}, {"order": "spins opposed in all of the Cr1–Cr3 pairs at 3.49 Å, none of the Cr2–Cr4 pairs at 3.51 Å, none of the Cr1–Cr2 pairs at 3.63 Å, all of the Cr2–Cr4 pairs at 3.64 Å, all of the Cr1–Cr2 pairs at 3.66 Å and none of the Cr4–Cr4 pairs at 4.67 Å", "energy_meV_per_magnetic_atom": -1.5}, {"order": "the ground state's order (spins opposed in all of the Cr1–Cr3 pairs at 3.49 Å, none of the Cr2–Cr4 pairs at 3.51 Å, all of the Cr1–Cr2 pairs at 3.63 Å, none of the Cr2–Cr4 pairs at 3.64 Å, all of the Cr1–Cr2 pairs at 3.66 Å and none of the Cr4–Cr4 pairs at 4.67 Å)", "energy_meV_per_magnetic_atom": -1.1}, {"order": "spins opposed in all of the Cr1–Cr3 pairs at 3.49 Å, none of the Cr2–Cr4 pairs at 3.51 Å, all of the Cr1–Cr2 pairs at 3.63 Å, all of the Cr2–Cr4 pairs at 3.64 Å, all of the Cr1–Cr2 pairs at 3.66 Å and all of the Cr4–Cr4 pairs at 4.67 Å", "energy_meV_per_magnetic_atom": -0.4}, {"order": "parallel spins", "energy_meV_per_magnetic_atom": 0}]}, "ground_state": {"method": "r²SCAN+U+rVV10", "program": "dft", "energy_above_hull_meV_per_atom": 3}, "notes_on_the_results": {"notes": ["By their coarse meshes of k-points, the list's energies can be several meV off.", "The magnetic order is undecided, since the lowest states are too close to rank with confidence. One of them has opposed spins and no net moment, and the values are for another. Spins are opposed in all of the Cr1–Cr3 pairs at 3.49 Å and in none of the Cr2–Cr4 pairs at 3.51 Å. The pairs that F bridges at over 140° are Cr–F–Cr at 3.63 Å (140 to 143°), half opposed; Cr–F–Cr at 3.66 Å (143°), all opposed; and Cr–F–Cr at 3.74 Å (156°), all parallel.", "No state is clearly lower than this one, of those found from 48 collinear starts. The list's distances and energies, per Cr, are from rougher runs with fewer k-points, on the structure relaxed from parallel spins. With the two compared states relaxed and with the full k-points, this state lies 1.3 meV per Cr below parallel spins. In the rougher runs, an opposed order at −1.3 meV per Cr has a gap in r²SCAN+U+rVV10 that is 0.12 eV wider than parallel spins'. The list leaves out further states, from −1.5 up.", "The electrons with a U may settle in several states, and this is the lowest that a search found in this cell."]}}